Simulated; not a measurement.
{"formula": "NaWO2(PO4)", "space_group": "P2_1/c", "property": "refractive index and optical absorption", "method": {"name": "r²SCAN by independent particles, moved to HSE06's gap, without excitons, local fields, phonons or spin–orbit coupling", "program": "dft", "known_error": "In our tests on 54 crystals with direct gaps over 1.2 eV, it missed the refractive index measured below the gap by 3% on average, while Abbe numbers were about a quarter too high, and absorption near the edge was often only half the measured."}, "notes": ["If p, d or f levels of W form a band edge, spin–orbit coupling mixes them, which can brighten a weak or forbidden transition, though not one that parity forbids, and can shrink the spread between polarisations.", "The onsets share the error of HSE06's gap. In our tests on 35 oxides of early transition metals to which it gave over 4 eV, HSE06's gap was always wider than the measured one, mostly an edge of absorption, by 1.0 eV on average.", "Coordinates of k are in the reciprocal axes of the conventional cell.", "The remaining notes are on the crystal's structure and ground state.", "In a wide-gap oxide of Ti, V, Nb, Ta, Mo or W, the gap in r²SCAN is typically 0 to 15% below the measured edge of absorption, by our tests."], "values": {"refractive_index_at_long_wavelengths": 1.81, "electronic_permittivity": 3.27, "refractive_index_at_589_nm": 1.84, "refractive_index_at_589_nm_by_polarisation": {"along a": 1.77, "along b": 1.86, "perpendicular to the ab plane": 1.89}, "birefringence_at_long_wavelengths": 0.103, "birefringence_at_589_nm": 0.11, "abbe_number": 36, "onset_of_direct_absorption_at_1_per_μm_eV": 5.26, "onset_above_band_gap_eV": 0.14, "onset_of_direct_absorption_at_10_per_μm_eV": 5.67, "direct_absorption_at_589_nm_per_μm": 0, "efficiency_of_an_ideal_solar_cell_0.5_μm_thick_by_direct_absorption_percent": 0.0}, "structure": {"cell": {"a": 6.352, "b": 11.953, "c": 13.501, "beta": 116.64}, "sites": [["Na", "4e", 0.0759, 0.2075, 0.1197], ["Na", "4e", 0.3858, 0.6808, 0.8512], ["W", "4e", 0.142, 0.1027, 0.8869], ["W", "4e", 0.384, 0.605, 0.1314], ["P", "4e", 0.1849, 0.1133, 0.4359], ["P", "4e", 0.3656, 0.5415, 0.6227], ["O", "4e", 0.0208, 0.1672, 0.757], ["O", "4e", 0.0746, 0.5772, 0.1267], ["O", "4e", 0.0974, 0.5381, 0.3577], ["O", "4e", 0.147, 0.6174, 0.5904], ["O", "4e", 0.2078, 0.2369, 0.4687], ["O", "4e", 0.2768, 0.6784, 0.0073], ["O", "4e", 0.295, 0.0699, 0.0619], ["O", "4e", 0.294, 0.0891, 0.3565], ["O", "4e", 0.3172, 0.0487, 0.543], ["O", "4e", 0.4698, 0.1073, 0.9132], ["O", "4e", 0.4709, 0.7074, 0.2332], ["O", "4e", 0.4866, 0.5245, 0.7476]], "relaxed_in": "r²SCAN", "starting_structure": "a calculated one from the Materials Project"}, "ground_state": {"method": "r²SCAN", "program": "dft", "energy_above_hull_meV_per_atom": 0, "magnetic_order": "none"}, "notes_on_the_results": {"notes": ["Every transition is moved up by 1.20 eV, which makes the least direct gap 5.16 eV, as in HSE06. The band gap in HSE06 is 5.12 eV, and without phonons nothing is absorbed between the two.", "The transition across r²SCAN's least direct gap, at a point near k = (0.25, 0, −0.29), is weak: its Kane energy 2|p|²/m is 0.02 eV, as a mean over polarisations. The first transition at that point whose mean Kane energy is 1 eV or more lies 0.93 eV higher.", "Some polarisation reaches 1 per μm at 5.19 eV, and at 5.33 eV all of them do, a spread of 0.14 eV. The first polarisation lies at 39° from c and the last at 11° from a, 90° apart.", "Up to 12 eV, the mean ε₂, smoothed by 0.1 eV, has peaks of 5.5 at 6.8 eV and 3.6 at 11.5 eV."]}, "run_times": {"this_property": ["HSE06 single point with band energies (72 atoms, 6 k-points, bands at 8 k-points): 31 s on 32 vCPUs (AMD EPYC).", "r²SCAN single point with independent-particle optics (72 atoms, 20 k-points, 497 bands, k·p interpolation between the k-points): 1.8 min on 16 vCPUs (Intel Xeon).", "r²SCAN single point with independent-particle optics (72 atoms, 20 k-points, 1 k-point for the optics, 158 empty bands): 28 s on 16 vCPUs (AMD EPYC).", "Together these used 52 vCPU-minutes."]}}